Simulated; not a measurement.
{"material": "amorphous Hf₈₃Si₁₀La₇ oxide", "family": "amorphous high-κ oxides", "design": {"base": "Hf", "second": "La", "second_percent": 7, "third": "Si", "third_percent": 10, "fourth": null, "fourth_percent": 0, "nitrogen": 0}, "nominal_atomic_percent": {"Hf": 27.99, "La": 2.36, "O": 66.27, "Si": 3.37}, "method": "One cell of this glass, which learned potentials quenched from the melt and DFT then relaxed. One cell's values scatter about the glass's. Springs kept the hot anions from pairing. So fast a quench leaves more disorder than a real glass has, and the composition may really crystallise or unmix. VASP then calculated the cells in r²SCAN+rVV10 at one k-point, without spin. A cell counts as relaxed if no force is over 0.15 eV/Å. A learned potential proposes how the ions follow a strain or a field, and directions in which it slides are pinned. That can leave one cell's modulus a fifth too high. The moduli are Voigt's averages, an upper bound. Neighbours are counted within 1.32 times the cation's usual distance to its three nearest anions, and their means are over the cations. The mean bond length averages each kind of bond's median. The formation energy is from the elements' crystals and molecules, whose runs had their own cutoff and k-meshes, with no correction. The electrons' responses are plain r²SCAN's. The spectrum is of independent electrons on a finer mesh, with the empty bands raised by HSE06's shift. Tauc's line is fitted where α is 30,000 to 200,000 per cm, and no gap is given where it ends well below the cells' lowest transitions. The index is at 633 nm, from ε∞ in a finite field, with that spectrum's dispersion.", "check_against_measurements": {"summary": "Against measurements on dense films and bulk glasses of oxides and oxynitrides, this method's mean error, and its root-mean-square error in a change, were: density 1% low and 5% (45 cases); Young's modulus 18% low and 21% (29 cases); index 1% high and 3% (34 cases); dielectric constant κ 3% low and 37% (76 cases); Tauc gap 13% low and 23% (31 cases, and 1 with no value). Over amorphous materials of all sorts, they were 1% high and 2% for 50 bond lengths, and 1% high and 13% for 53 coordination numbers. No formation energy or thermal conductivity was compared.", "properties": {"density": {"bar": "met", "least_change_taken_as_resolved": "12%"}, "Young's modulus": {"bar": "missed, with an error in a change of 21% (23% among films), against a bar of 11% and 64% for predicting no change", "least_change_taken_as_resolved": "26%"}, "refractive index": {"bar": "missed, with an error in a change of 4.1% among films, against a bar of 3.5% and 19% for predicting no change", "least_change_taken_as_resolved": "7%"}, "dielectric constant κ": {"bar": "missed, with an error in a change of 37% (45% among films), against a bar of 15% and 90% for predicting no change", "least_change_taken_as_resolved": "57%"}, "Tauc gap": {"bar": "missed, with an error in a change of 23%, against a bar of 9% and 39% for predicting no change", "least_change_taken_as_resolved": "26%"}, "mean bond length": {"bar": "missed, with an error in a change of 2.7% among films, against a bar of 2% and 22% for predicting no change", "least_change_taken_as_resolved": "4%"}, "mean coordination number": {"bar": "missed, with an error in a change of 13% (15% among films), against a bar of 10% and 69% for predicting no change", "least_change_taken_as_resolved": "17%"}}}, "atoms_in_the_cell": {"Hf": 28, "La": 2, "O": 65, "Si": 3}, "density_g_per_cm3": 8.725, "youngs_modulus_gpa": 138.497, "mean_coordination": 6.182, "mean_bond_length_angstrom": 2.101, "formation_energy_ev_per_atom": -3.671, "bulk_modulus_gpa": 110.773, "shear_modulus_gpa": 53.614, "failures": [], "structure_from_the_learned_potential": {"cubic_cell_side_angstrom": 10.745, "positions_angstrom": {"Hf": [[5.899, 5.015, 8.478], [1.877, 1.002, 8.277], [1.724, 5.282, 4.206], [3.231, 10.093, 0.269], [7.653, 6.509, 5.002], [1.494, 8.036, 1.781], [7.063, 5.598, 1.497], [3.952, 4.886, 1.098], [5.179, 4.501, 5.023], [2.88, 4.048, 7.849], [10.639, 6.225, 7.536], [0.1, 5.523, 0.682], [8.279, 3.651, 6.24], [4.607, 7.527, 6.688], [2.832, 7.155, 9.502], [8.54, 0.572, 4.554], [10.528, 0.194, 2.009], [9.388, 8.098, 10.059], [0.692, 1.75, 5.451], [9.837, 3.65, 3.118], [5.719, 9.962, 5.105], [5.959, 8.963, 9.209], [4.265, 7.484, 3.309], [8.84, 3.954, 9.55], [7.436, 8.751, 2.135], [8.661, 9.08, 6.931], [1.386, 2.434, 0.339], [6.408, 2.505, 2.796]], "La": [[5.965, 1.488, 7.58], [1.294, 8.879, 5.327]], "O": [[3.931, 8.736, 5.078], [5.663, 7.058, 8.366], [7.382, 3.427, 8.149], [10.398, 7.511, 1.042], [9.573, 10.199, 0.067], [9.13, 10.656, 8.203], [6.185, 0.349, 9.535], [8.971, 4.807, 4.729], [6.59, 4.599, 3.454], [2.509, 2.696, 9.391], [4.508, 0.829, 5.725], [6.825, 5.296, 6.47], [9.158, 7.074, 6.288], [4.755, 3.369, 8.248], [9.623, 4.462, 7.667], [8.305, 2.419, 3.482], [7.162, 5.043, 10.117], [1.633, 0.457, 1.004], [3.498, 3.363, 5.722], [8.741, 10.121, 2.748], [6.471, 2.935, 5.616], [10.558, 2.267, 1.697], [3.365, 8.82, 1.945], [4.288, 8.432, 10.17], [7.805, 6.944, 3.039], [2.135, 7.258, 3.586], [5.409, 6.587, 4.838], [9.384, 1.985, 5.949], [9.768, 6.082, 9.694], [1.279, 0.104, 6.6], [1.518, 2.702, 7.093], [5.171, 6.519, 1.71], [0.381, 5.339, 2.704], [5.352, 9.46, 7.356], [2.089, 6.215, 0.703], [4.558, 0.711, 0.903], [6.456, 9.645, 0.626], [1.095, 6.22, 5.85], [1.748, 8.612, 10.511], [8.965, 4.643, 1.424], [3.302, 0.016, 9.115], [0.704, 9.426, 2.947], [4.188, 5.469, 6.863], [10.413, 8.146, 8.225], [9.745, 9.737, 5.41], [2.345, 1.299, 4.365], [4.088, 5.406, 9.841], [5.664, 3.914, 1.273], [0.382, 1.054, 9.522], [7.022, 1.52, 1.168], [7.784, 7.44, 0.574], [5.818, 8.856, 3.309], [0.686, 3.548, 4.444], [6.545, 0.584, 3.822], [3.652, 5.247, 3.52], [2.499, 3.59, 1.42], [2.889, 7.867, 7.614], [8.797, 1.986, 9.878], [7.384, 0.002, 6.17], [7.843, 8.457, 8.818], [4.605, 2.64, 3.676], [10.46, 1.001, 3.85], [7.034, 8.346, 5.712], [1.669, 5.61, 8.513], [0.101, 3.846, 10.324]], "Si": [[3.713, 1.951, 4.841], [9.541, 0.596, 9.568], [6.079, 0.493, 0.418]]}}, "structure_relaxed_by_dft": {"cubic_cell_side_angstrom": 10.679, "positions_angstrom": {"Hf": [[5.812, 4.964, 8.429], [1.995, 0.95, 8.236], [1.76, 5.051, 4.229], [3.285, 10.051, 0.357], [7.678, 6.481, 4.965], [1.465, 8.002, 1.848], [7.031, 5.55, 1.46], [3.902, 4.879, 1.101], [5.135, 4.484, 4.961], [2.761, 4.04, 7.702], [10.572, 6.169, 7.517], [0.085, 5.459, 0.74], [8.191, 3.652, 6.229], [4.592, 7.474, 6.661], [2.791, 7.132, 9.486], [8.379, 0.656, 4.465], [10.464, 0.2, 1.977], [9.354, 8.052, 9.99], [0.56, 1.472, 5.494], [9.831, 3.437, 3.145], [5.629, 9.917, 5.07], [5.96, 8.886, 9.176], [4.232, 7.401, 3.293], [8.773, 3.958, 9.543], [7.382, 8.685, 2.135], [8.663, 9.113, 6.834], [1.395, 2.422, 0.294], [6.266, 2.493, 2.695]], "La": [[5.874, 1.471, 7.559], [1.32, 8.65, 5.43]], "O": [[3.875, 8.659, 5.059], [5.652, 7.014, 8.327], [7.279, 3.405, 8.146], [10.327, 7.453, 1.082], [9.529, 10.148, 0.073], [9.131, 10.628, 8.127], [6.284, 0.337, 9.471], [8.906, 4.772, 4.709], [6.488, 4.567, 3.39], [2.495, 2.719, 9.283], [4.382, 0.884, 5.702], [6.826, 5.329, 6.459], [9.29, 7.173, 6.099], [4.635, 3.343, 8.083], [9.522, 4.454, 7.642], [8.107, 2.478, 3.492], [7.082, 5.053, 10.055], [1.674, 0.465, 1.036], [3.283, 3.469, 5.527], [8.676, 10.05, 2.772], [6.358, 2.95, 5.616], [10.452, 2.233, 1.539], [3.346, 8.778, 1.997], [4.267, 8.37, 10.133], [7.774, 6.881, 2.995], [2.078, 7.125, 3.605], [5.403, 6.563, 4.817], [9.254, 1.991, 5.922], [9.715, 6.06, 9.636], [1.439, 10.639, 6.62], [1.485, 2.555, 6.999], [5.157, 6.503, 1.673], [0.397, 5.13, 2.724], [5.332, 9.402, 7.307], [2.088, 6.2, 0.743], [4.63, 0.783, 0.946], [6.392, 9.574, 0.632], [1.169, 5.978, 5.89], [1.741, 8.611, 10.5], [8.898, 4.572, 1.356], [3.459, 0.076, 9.145], [0.692, 9.415, 3.001], [4.157, 5.438, 6.799], [10.42, 8.107, 8.17], [9.845, 10.007, 5.444], [2.211, 1.235, 4.314], [4.059, 5.395, 9.778], [5.605, 3.869, 1.196], [0.469, 0.987, 9.456], [7.116, 1.506, 1.151], [7.73, 7.419, 0.526], [5.773, 8.792, 3.303], [0.644, 3.397, 4.532], [6.403, 0.596, 3.763], [3.668, 5.22, 3.419], [2.461, 3.568, 1.435], [2.855, 7.819, 7.568], [8.815, 1.996, 9.801], [7.31, 0.038, 6.107], [7.851, 8.436, 8.685], [4.495, 2.617, 3.631], [10.252, 1.242, 3.7], [7.07, 8.349, 5.619], [1.638, 5.588, 8.497], [0.138, 3.859, 10.222]], "Si": [[3.552, 1.955, 4.771], [9.545, 0.607, 9.5], [6.136, 0.509, 0.408]]}}, "run_times": ["melt and quench on the learned potential PET-MAD-S 1.6 (with VASP's single points, to correct its pressure), 6 runs (98 to 101 atoms): 5,216 to 7,307 s each on 4 vCPUs (AMD EPYC, Intel Xeon).", "r²SCAN+rVV10 relaxation in VASP, 6 runs (98 to 101 atoms): 445 to 1,585 s each on 16 vCPUs (AMD EPYC, Intel Xeon).", "r²SCAN response to a field in VASP, 4 runs (98 to 101 atoms): 1,376 to 3,780 s each on 16 vCPUs (AMD EPYC, Intel Xeon).", "r²SCAN+rVV10 force constants in VASP, 4 runs (98 to 101 atoms): 694 to 1,561 s each on 16 vCPUs (AMD EPYC, Intel Xeon).", "r²SCAN+rVV10 elastic constants in VASP, 6 runs (98 to 101 atoms): 1,059 to 1,490 s each on 16 vCPUs (AMD EPYC).", "HSE06 levels in VASP, 4 runs (98 to 101 atoms): 190 to 412 s each on 16 vCPUs (AMD EPYC, Intel Xeon).", "r²SCAN optical spectrum in VASP, 4 runs (98 to 101 atoms): 658 to 1,047 s each on 16 vCPUs (AMD EPYC, Intel Xeon)."]}